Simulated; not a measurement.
{"formula": "C14H28N4O18S2V2", "space_group": "P-1", "property": "magnetic ordering temperature, exchange couplings and magnons", "method": {"name": "r²SCAN+rVV10 fit to collinear orders' energies, with a classical Monte Carlo", "program": "The DFT code and UppASD 6.0.2", "known_error": "On insulators in our tests, it came within a quarter of the measured ordering temperature for 8 of 17, and was mostly too high."}, "notes": ["These values belong to the calculated collinear order, which may well not be the real one, and another order would have others.", "The couplings are from the energies of collinear orders, with the relaxed crystal held. 18 runs were made, in cells of up to 136 atoms. The k-meshes have 8 to 16 points.", "The Curie–Weiss temperature is much rougher than an ordering temperature, and can have the wrong sign where couplings compete.", "A coupling's neighbours are the number of such pairs that an atom of its first site has, on average.", "With the same couplings, quantum spins S would have mean-field and Curie–Weiss temperatures (S + 1)/S times as large as these classical ones.", "The remaining notes are on the crystal's structure and ground state.", "Without a U, the gap in r²SCAN+rVV10 of a compound with moments on an open d shell can be several times too narrow.", "r²SCAN+rVV10 can choose the wrong magnetic order, or give one to a crystal that really has none."], "caution": "Some of these results are doubtful; see the notes after them.", "values": {"neel_temperature_K": 0.4, "mean_field_temperature_K": 4.2, "curie_weiss_temperature_K": -4.1, "model_keeps_the_order": null, "magnon_bandwidth_meV": null, "mean_spins_with_what_they_induce_μB": {"V": 1.0}, "chief_couplings": [{"pair": "V–V", "distance_Å": 5.35, "neighbours": 1, "spins": "opposed", "J_meV": -0.22}, {"pair": "V–V", "distance_Å": 5.61, "neighbours": 1, "spins": "opposed", "J_meV": -0.85}, {"pair": "V–V", "distance_Å": 5.63, "neighbours": 1, "spins": "opposed", "J_meV": 0.0}, {"pair": "V–V", "distance_Å": 6.12, "neighbours": 2, "spins": "parallel", "J_meV": 0.0}, {"pair": "V–V", "distance_Å": 6.99, "neighbours": 1, "spins": "opposed", "J_meV": 0.0}, {"pair": "V–V", "distance_Å": 8.94, "neighbours": 1, "spins": "opposed", "J_meV": 0.0}]}, "structure": {"cell": {"a": 6.119, "b": 8.553, "c": 12.003, "alpha": 76.92, "beta": 75.5, "gamma": 82.09}, "sites": [["N", "2i", 0.0301, 0.116, 0.0658], ["N", "2i", 0.0684, 0.45, 0.2986], ["H", "2i", 0.0655, 0.4906, 0.3732], ["H", "2i", 0.0971, 0.546, 0.7102], ["H", "2i", 0.0786, 0.9063, 0.7516], ["H", "2i", 0.0646, 0.8728, 0.1481], ["H", "2i", 0.0944, 0.2045, 0.3781], ["H", "2i", 0.1245, 0.7107, 0.8358], ["H", "2i", 0.1161, 0.2017, -0.0044], ["H", "2i", 0.1599, 0.5274, 0.2284], ["H", "2i", 0.2923, 0.3199, 0.1149], ["H", "2i", 0.2816, 0.7753, 0.9699], ["H", "2i", 0.2867, 0.9767, 0.8846], ["H", "2i", 0.3229, 0.9607, 0.0912], ["H", "2i", 0.3393, 0.1219, 0.1945], ["H", "2i", 0.3547, 0.2955, 0.318], ["V", "2i", 0.3625, 0.8089, 0.3873], ["C", "2i", 0.0031, 0.8161, 0.8257], ["C", "2i", 0.159, 0.9542, 0.0732], ["C", "2i", 0.1893, 0.2854, 0.3035], ["C", "2i", 0.1926, 0.8953, 0.9599], ["C", "2i", 0.2181, 0.228, 0.1894], ["C", "2i", 0.3849, 0.4757, 0.5005], ["C", "2i", 0.4263, 0.9599, 0.558], ["O", "2i", 0.1298, 0.8888, 0.3556], ["O", "2i", 0.1858, 0.3624, 0.9054], ["O", "2i", 0.2515, 0.5871, 0.4569], ["O", "2i", 0.3053, 0.856, 0.5535], ["O", "2i", 0.3423, 0.3344, 0.5441], ["O", "2i", 0.3796, 0.5252, 0.7265], ["O", "2i", 0.4107, 0.6098, 0.1259], ["O", "2i", 0.4408, 0.0046, 0.6486], ["O", "2i", 0.455, 0.2322, 0.7651], ["S", "2i", 0.4038, 0.3823, 0.8191]], "relaxed_in": "r²SCAN+rVV10", "starting_structure": "a measured one from the Crystallography Open Database"}, "ground_state": {"method": "r²SCAN+rVV10", "program": "dft", "energy_above_hull_meV_per_atom": 130, "magnetic_order": "antiferromagnetic"}, "notes_on_the_results": {"notes": ["They are fitted to E = −Σ J e·e over pairs of unit vectors, so a positive J favours parallel spins. There are 7 couplings, out to 8.9 Å, which take in those of longer bonds. Of the couplings, 1 is too small to tell from none, and taken as none. The fit misses the energies by 0.00 meV per spin, where those energies span 1.1 meV per spin.", "All of one atom's couplings add up to: V +1.07 meV. In such a sum each counts as positive where it favours this order. In the model, parallel spins lie 1.1 meV per spin above this order, with the structure held.", "Cooled in UppASD, the model ends in another collinear order, under 0.01 meV per spin below this order. That gain is 0.1% of the cooled state's energy. In that state the V–V pairs at 8.94 Å that are opposed in this order have a mean cosine of +0.99. The gain is under twice what the fit misses its own energies by, so it doesn't show which state is really lower.", "In a classical Monte Carlo (UppASD) the cooled state orders at 0.40 K, against 4.2 K in mean field. That state isn't the collinear order that was calculated, but is nearly level with it and has no net moment either, so its temperatures are taken for the crystal's. In one direction its order has next to no stiffness, since its layers or chains are hardly coupled or since couplings cancel, and a lone layer or chain of such spins never quite orders. So the Monte Carlo's figure is only an estimate: the temperature at which the order spreads across the finite sample that was simulated, or across one of its layers. Whether and where the real crystal orders would depend on its anisotropy and on quantum fluctuations, which are left out."]}, "run_times": {"this_property": ["r²SCAN+rVV10 single point, 18 runs (spin-polarised): from 18 s (68 atoms, 16 k-points) to 44 s (136 atoms, 12 k-points) on 16 vCPUs (AMD EPYC), summing to 8.7 min.", "UppASD, classical Heisenberg Monte Carlo temperature scan with the model's ground state and spin waves (2 spins and 7 couplings per cell, supercells of some thousands of spins): 37 s on 16 vCPUs (AMD EPYC).", "Together these used 2.5 vCPU-hours."]}}